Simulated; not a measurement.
{"formula": "Cu2ZnSnS4", "space_group": "I-4", "property": "band gap's change with temperature", "method": {"name": "the non-adiabatic theory of Allen, Heine and Cardona, with r²SCAN's electrons and harmonic phonons from displaced atoms in a supercell, and a learned potential's thermal expansion", "program": "VASP 6.6.1, with our DFT code for the Born charges, the electronic permittivity and the expansion's effect on the gap; UPET 0.3.1 for the learned potentials; phonopy 4.13.0 to test the phonons; and our own scripts for the force constants, the longest polar waves, Fröhlich's estimate and the expansion", "known_error": "In our tests on tetrahedral group IV, III–V and II–VI semiconductors, 12 slopes near 300 K were typically 12% off measurement, mostly too gentle, and 15 zero-point shifts 40% off (most against the values in Miglio et al., arXiv:2011.12765), mostly too large in size, but other crystals may err far more: in LiH the method missed nearly all of the gap's measured fall from 0 to 300 K."}, "notes": ["Each shift, and each change of the cell, is from the static crystal, whose atoms are at rest. A band edge's shift is positive upward in energy. The edges' wave vectors are the ground state's, and a real or warm crystal may order its valleys otherwise. Excitons, spin–orbit coupling and the phonons' anharmonicity are left out.", "The thermal expansion is by the quasi-harmonic approximation to first order, in the learned potential PET-OMAD, on a structure that the potential relaxed and DFT didn't. Its strains are put on the cell that is given, and DFT gives their effect on the gap.", "Such potentials' expansions are typically 10 to 20% off measurement, and sometimes far more, and they often err on which axis expands more.", "The phonons were calculated in one supercell, of 64 atoms and with one wave vector for its electrons, and interpolated to a mesh of 16×16×16, with a correction for longer polar waves.", "The interpolation has the atoms' dipoles but not their quadrupoles, which overstates the piezoelectric coupling to sound, and can steepen the gap's fall by a few hundredths of a meV/K.", "Fröhlich's binding, αħω, is what the field of the polar phonons alone would give a carrier at its band edge, and is only for comparison. Its mass is the square of the mean of √m over directions and over the edge's bands, a polar phonon's energy from the edge.", "The gap at 300 K is the ground state's gap without spin–orbit coupling plus the shift, so it has that gap's error.", "The remaining notes are on the crystal's structure and ground state.", "r²SCAN puts Cu's and Ag's filled d levels too high, so such a compound's gap is typically 0.6 to 1.1 eV too narrow, and can close."], "structure": {"cell": {"a": 5.414, "c": 10.821}, "sites": [["Cu", "2a", 0, 0, 0], ["Cu", "2c", 0, 0.5, 0.25], ["Zn", "2b", 0, 0, 0.5], ["Sn", "2d", 0, 0.5, 0.75], ["S", "8g", 0.2423, 0.2642, 0.3791]], "relaxed_in": "r²SCAN", "starting_structure": "a measured one from the Crystallography Open Database"}, "values": {"slope_at_300_K_meV_per_K": -0.2, "zero_point_shift_meV": -63, "shift_at_300_K_meV": -95, "change_from_0_to_300_K_meV": -32, "band_gap_at_300_K_in_r²SCAN_eV": 0.38, "by_vibrations_at_a_fixed_lattice": {"slope_at_300_K_meV_per_K": -0.12, "zero_point_shift_meV": -44, "shift_at_300_K_meV": -63}, "by_thermal_expansion": {"slope_at_300_K_meV_per_K": -0.08, "zero_point_shift_meV": -20, "shift_at_300_K_meV": -32}, "valence_edge_at_a_fixed_lattice": {"at": "Γ", "slope_at_300_K_meV_per_K": -0.04, "zero_point_shift_meV": 11, "shift_at_300_K_meV": -2}, "conduction_edge_at_a_fixed_lattice": {"at": "Γ", "slope_at_300_K_meV_per_K": -0.16, "zero_point_shift_meV": -32, "shift_at_300_K_meV": -64}, "frohlich_coupling": {"hole": 0.36, "electron": 0.16}, "frohlich_binding_meV": {"hole": 13, "electron": 6}, "frohlich_mass_m_e": {"hole": 0.67, "electron": 0.12}, "mean_electronic_permittivity": 9.3, "mean_static_permittivity": 11.9, "mean_polar_phonon_meV": 36, "mean_phonon_meV": 24, "rms_displacement_along_one_axis_pm": {"S": {"0 K": 5.0, "300 K": 9.3}, "Cu": {"0 K": 5.3, "300 K": 12.4}, "Zn": {"0 K": 4.8, "300 K": 10.6}, "Sn": {"0 K": 3.8, "300 K": 9.0}}, "volume_change_in_a_learned_potential_percent": {"0 K": 0.62, "300 K": 1.01}, "axes_change_at_300_K_in_a_learned_potential_percent": {"a": 0.33, "c": 0.34}}, "measured": ["Measured: electronic permittivity 6.95 (Sellmeier extrapolation to infinite wavelength, spectroscopic ellipsometry).", "Measured: electronic permittivity 7.2 (room-temperature ellipsometry)."], "ground_state": {"method": "r²SCAN", "program": "our DFT code", "energy_above_hull_meV_per_atom": 2, "band_gap_eV": 0.48, "band_gap_with_spin_orbit_eV": 0.47, "magnetic_order": "none"}, "notes_on_the_results": {"notes": ["A second learned potential, PET-MAD, gives its own expansion, likewise of a structure that it relaxed, which moves the gap by −18 meV at 0 K and −31 meV at 300 K, with a slope of −0.077 meV/K.", "Halving that mesh moves the shifts at 0 and 300 K by 6 and 3 meV, and the slope by 0.01 meV/K.", "In VASP's runs for the vibrations, the gap between the wave vectors of the ground state's edges is 0.49 eV before any shift.", "The real gap of some compounds of Cu or divalent Sn widens with warming. If this is such a crystal, even the slope's sign may be wrong. After our tests, and with our DFT code, this method gave PbTe +0.03 meV/K in all and −0.08 at a fixed lattice, against a measured +0.3 to +0.5 (quoted in arXiv:1809.02643)."]}, "run_times": {"this_property": ["Our DFT code, r²SCAN single point, 8 runs (8 atoms, 245 k-points): 17 to 21 s each on 4 vCPUs (AMD EPYC), summing to 2.5 min.", "Our DFT code, r²SCAN DFPT permittivity and Born charges with their ground state (8 atoms, 245 k-points, 5,280-point k-mesh for the field's response in a reduced basis): 33 min on 32 vCPUs (AMD EPYC).", "The learned potential PET-OMAD, relaxation, and quasi-harmonic phonons in supercells (8-atom unit cell): 1.8 min on 4 vCPUs (AMD EPYC).", "Our DFT code, r²SCAN single point with band energies, 7 runs (8 atoms, 128 k-points, bands at 24 k-points): 18 to 22 s each on 4 vCPUs (AMD EPYC), summing to 2.3 min.", "The learned potential PET-MAD, relaxation, and quasi-harmonic phonons in supercells (8-atom unit cell): 2.8 min on 4 vCPUs (AMD EPYC)."]}}